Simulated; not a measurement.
{"step": "CH3CH2OH* → CH2CH2OH* + H*", "covered_by": "CH2CHCH2*, 3 in the cell, or 2.9 a nm²", "face": "Ir(111)", "about": "Part of a network of reactions for the thermal atomic layer deposition of Ir on itself. The slab was cut from the crystal at rev-vdW-DF2's lattice (a = 3.859 Å), and is 11.1 Å thick, with its lowest 67% of atoms held. In rev-vdW-DF2's tests of this slab with Cl, CO and an adatom, a finer k-mesh than the energies' moved an energy of adsorption by up to 0.02 eV (1.0%), a wider cell (where the site was the same) by 0.05 eV (2.3%), and more held layers by 0.06 eV (2.9%), where the percentages are of those energies' mean size.", "method": "Plane-wave PAW DFT in our DFT code. rev-vdW-DF2 made the structures and vibrations, from starts that learned potentials proposed, and r²SCAN+rVV10, optB88-vdW and RPBE are single points on those structures. optB88-vdW is close kin to rev-vdW-DF2, so their agreement shows little. RPBE has no dispersion, so it binds large fragments too weakly, to the slab and to each other. A star marks what is adsorbed. Energies are electronic, with no zero-point energy unless they say so. PET-MAD ran with D3 dispersion. The slab is Ir96, with its lowest 64 atoms held, in a cell of 1.03 nm² by 27.5 Å, with a dipole correction. Its k-mesh is 2×2 shifted for structures and 3×3 shifted for energies, which are extrapolated from a Gaussian smearing of 0.2 eV. Each energy had a search for lower electronic states. rev-vdW-DF2's also tested for a magnet, and the other methods have spin only where it found one. In a bond or a structure the slab's atoms are marked (s) and the layer's (l), and z is from the slab's highest atom under the layer alone. Atoms count as bonded within 1.22 times the sum of their covalent radii plus 0.1 Å, and hollows of different stacking aren't told apart. Wavenumbers are with the slab held still, so by the reduced mass the stretch of a bond to one of its atoms is too low, by up to about half where that atom is much the lighter. The layer is held still too, so the stretch of a heavy atom's bond to one of its light atoms can be several times too low. The layer's copies are spectators, and whatever the equation names is added to them. Every structure has that same count, which stay whole on the slab but are arranged anew, and its energy is taken against the layer alone, as its own search arranged it, which needn't be the lowest way. What is added can squeeze the spectators into the rest of a small cell, which can cost more than on a wide face at this coverage. Only a metal atom that is added, bare or in a complex, may bond to spectators, and not if one of its ligands is their like. Any other bond to one counts as another species, and so as another step. Whether such a layer would form, or last at a process's temperature, isn't tested here. Each reactant and product is at its lowest found, in a cell of its own with the whole layer.", "the_layer_alone_in_rev-vdW-DF2": {"copies_by_their_bonds": {"C to 1 Ir (×3)": 3}}, "search": "The learned potential PET-MAD began 18 scans and 40 guesses with the bonds half made, tried tops in 112 further arrangements of the spectators, and refined the lowest. DFT tried 3 of its lowest paths, and a lower one may exist. Moves between sites, of the spectators too, are taken to be faster than the step.", "known_errors": ["Against 15 barriers of small molecules on Ru, Rh, Ir and NiAl, derived from measurements (three are those of functionals that match molecular beams, one of them RPBE), the mean absolute error was 0.41 eV (46% of the mean size) in rev-vdW-DF2, 0.50 (55%) in r²SCAN+rVV10, 0.35 (39%) in optB88-vdW and 0.16 (18%) in RPBE. On average rev-vdW-DF2 put the 7 from the gas 0.56 eV (77%) too low, the 5 splittings on the surface 0.29 eV (31%) too low and the 3 recombinations 0.28 eV (22%) too high. In rev-vdW-DF2, 29 differences between them of over 0.2 eV (0.87 on average) were 58% off, and 86% had the right sign. So rev-vdW-DF2 missed our pass mark (0.2 eV and 25%, with differences under 50% off and 85% right in sign). RPBE met it. Trends between faces are barely tested. No measured case had a halogen, a precursor or a large ligand, or was on Mo or a silicide.", "That check is of clean faces. Among spectators only two values were checked, water's binding among O on Ru and CO's barrier to burning among O on Rh (with 0.44 of a layer, against the measured 0.5), and the mean absolute error was 0.18 eV (20% of the mean size) in rev-vdW-DF2, 0.33 (37%) in r²SCAN+rVV10, 0.18 (21%) in optB88-vdW and 0.27 (30%) in RPBE. These are too few for a pass.", "A lower arrangement may exist. A fragment that is no step's reactant has seldom had such a start.", "Of 161 random states and tops on covered faces, a search twice as long from another seed found one lower by over 0.1 eV for 29 (18%), by 1.12 eV at most, and only a higher one for 25. It found one for 1 of the 2 that had none.", "In 14 random cases with no spin in the narrower cells, VASP's r²SCAN+rVV10 gave the saddles' heights over their two ends within 0.008 eV of this program's on average (1.0% of their mean size), and 0.04 eV at worst."], "outcome": "The top is a saddle that was converged on DFT's forces, with a negative curvature along its mode. DFT relaxations from its two sides gave the structures before and after it. Those could stop at 0.05 eV/Å, so either may be a shelf and no true minimum.", "top_above_the_reactants_eV": {"covered": {"rev-vdW-DF2": 0.84, "r²SCAN+rVV10": 0.73, "optB88-vdW": 1.05, "RPBE": 1.64, "range": "0.91 eV, 85% of their mean size (0.32 eV without RPBE)"}, "clean": {"rev-vdW-DF2": 0.63, "r²SCAN+rVV10": 0.55, "optB88-vdW": 0.74, "RPBE": 0.9}}, "top_above_the_free_molecule_eV": {"covered": {"rev-vdW-DF2": 0.27, "r²SCAN+rVV10": 0.08, "optB88-vdW": 0.42, "RPBE": 2.01, "range": "1.93 eV, 278% of their mean size (0.34 eV without RPBE)", "signs": "agree"}, "clean": {"rev-vdW-DF2": -0.16, "r²SCAN+rVV10": -0.45, "optB88-vdW": -0.08, "RPBE": 0.93}}, "top_above_the_products_eV": {"covered": {"rev-vdW-DF2": 0.94, "r²SCAN+rVV10": 1.03, "optB88-vdW": 0.97, "RPBE": 0.8, "range": "0.23 eV, 25% of their mean size (0.09 eV without RPBE)"}, "clean": {"rev-vdW-DF2": 0.86, "r²SCAN+rVV10": 0.91, "optB88-vdW": 0.91, "RPBE": 0.83}}, "reaction_energy_eV": {"covered": {"rev-vdW-DF2": -0.1, "r²SCAN+rVV10": -0.3, "optB88-vdW": 0.08, "RPBE": 0.84, "range": "1.14 eV, 345% of their mean size (0.38 eV without RPBE)", "signs": "differ"}, "clean": {"rev-vdW-DF2": -0.23, "r²SCAN+rVV10": -0.36, "optB88-vdW": -0.16, "RPBE": 0.07}}, "rise_of_the_top_from_the_clean_face_eV": {"rev-vdW-DF2": 0.43, "r²SCAN+rVV10": 0.53, "optB88-vdW": 0.5, "RPBE": 1.07, "range": "0.64 eV, 101% of their mean size (0.10 eV without RPBE)", "signs": "agree"}, "rates": {"about": "By transition-state theory, at kT/h over the highest in free energy of the top and the two sides, with no tunnelling, diffusion or count of equivalent paths. Where two fragments meet, a constant is per site, and is to be multiplied by both coverages. The adsorbate's atoms vibrate harmonically on a rigid slab, with imaginary modes and those under 50 cm⁻¹ raised to that, which understates the entropy of what is loosely bound. They leave out the layer's own vibrations and the entropy of its arrangements.", "°C": [200, 300, 400], "forward": {"rev-vdW-DF2_zero_point_change_to_the_top_eV": -0.11, "rev-vdW-DF2_prefactor_over_the_top_at_300_°C_per_s": "1.1e+11", "log10_rate_constant_per_s": {"rev-vdW-DF2": [3.3, 4.6, 5.6], "r²SCAN+rVV10": [4.4, 5.6, 6.4], "optB88-vdW": [1.1, 2.8, 4.0], "RPBE": [-5.3, -2.4, -0.4], "range": [9.7, 8.0, 6.8], "range_without_RPBE": [3.3, 2.8, 2.4]}}, "backward": {"rev-vdW-DF2_zero_point_change_to_the_top_eV": -0.05, "rev-vdW-DF2_prefactor_over_the_top_at_300_°C_per_s": "1.2e+13", "log10_rate_constant_per_s": {"rev-vdW-DF2": [3.5, 5.2, 6.4], "r²SCAN+rVV10": [2.5, 4.4, 5.8], "optB88-vdW": [3.2, 5.0, 6.2], "RPBE": [5.0, 6.5, 7.5], "range": [2.5, 2.1, 1.7], "range_without_RPBE": [1.0, 0.8, 0.6]}}, "from_the_gas": {"about": "Of an ideal gas that is trapped at every collision, and then either leaves or takes this step, on 15 sites a nm². It assumes a free way to where the path begins, which may be a ready hole in the layer, so the real chance may be orders of magnitude lower.", "collisions_per_site_and_s_at_10_Pa": [12000.0, 11000.0, 10000.0], "log10_chance_per_collision_if_the_way_in_is_free": {"rev-vdW-DF2": [-7.0, -6.6, -6.2], "r²SCAN+rVV10": [-5.0, -4.9, -4.8], "optB88-vdW": [-8.6, -7.9, -7.3], "RPBE": [-25.5, -21.9, -19.3], "range": [20.5, 17.0, 14.5], "range_without_RPBE": [3.6, 3.0, 2.5]}}}, "in_rev-vdW-DF2": {"apart": {"CH3CH2OH*": "no bond to the slab", "CH2CH2OH*": "C to 1 Ir; O to 1 Ir", "H*": "H to 1 Ir"}, "along_the_path": {"before": {"eV_against_the_top_on_the_structures_mesh": -0.73, "parting_C1–H4_Å": 1.1, "bonded": "no bond to the slab"}, "top": {"eV_against_the_top_on_the_structures_mesh": 0.0, "parting_C1–H4_Å": 1.45, "bonded": "C to 1 Ir; H to 1 Ir; O to 1 Ir"}, "after": {"eV_against_the_top_on_the_structures_mesh": -0.59, "parting_C1–H4_Å": 2.37, "bonded": "C to 1 Ir; H to 3 Ir; O to 1 Ir"}}, "at_the_top": {"bonds_to_the_slab_Å": {"C1–Ir(s)": [2.3], "H4–Ir(s)": [1.66], "O8–Ir(s)": [2.31]}, "own_bonds_Å": {"C1–H2": 1.11, "C1–H3": 1.1, "C1–C5": 1.51, "C5–H6": 1.11, "C5–H7": 1.1, "C5–O8": 1.45, "O8–H9": 0.99}, "bader_charge_e": 0.06, "bader_charges_e": {"C1": -0.14, "H2": 0.03, "H3": 0.05, "H4": 0.07, "C5": 0.46, "H6": 0.02, "H7": 0.03, "O8": -1.02, "H9": 0.55}, "work_function_eV": {"the_layer_alone": 4.14, "with_it": 4.01}, "wavenumbers_cm-1": "843i 100 132 149 202 254 388 404 500 570 737 900 906 1031 1059 1160 1215 1288 1350 1379 1412 1909 2904 2913 2966 2987 3422", "to_the_nearest_spectators_Å": ["H2–H(l) 2.19", "H2–H(l) 2.24", "H7–H(l) 2.29"], "structure_Å": "C1 0.00 0.00 2.19; H2 -0.02 0.90 2.84; H3 -1.01 -0.43 2.26; H4 0.50 0.97 1.24; C5 1.07 -0.92 2.72; H6 0.94 -1.09 3.80; H7 2.08 -0.50 2.55; O8 1.11 -2.23 2.08; H9 0.20 -2.60 2.06; Ir(s) -0.02 0.14 -0.10; Ir(s) 1.34 -2.22 -0.22; H(l) -1.75 2.19 2.45; H(l) 1.40 2.61 2.58; H(l) 3.94 -1.84 2.48"}}, "notes": ["CH3CH2OH* is bound differently on the clean face (O to 1 Ir), so the two faces' values are of unlike states.", "In RPBE the reactant lies above the free molecule at this structure, so barriers and rates from that state mean little there."], "doubts": ["The barrier to getting through the layer from the gas has no estimate here, and may be what limits this step."], "run_times": ["a search for a fragment's layers with the learned potential PET-MAD (152 atoms): 3,305 s on 16 vCPUs (AMD EPYC).", "anneals by molecular dynamics, and relaxations with a learned potential, and not DFT (120 atoms): 92 s on one shared H100.", "relaxations with a learned potential, and not DFT (120 atoms): 2 s on one shared H100.", "rev-vdW-DF2 relaxation of a slab in our DFT code, 4 runs (120 atoms): 122 to 184 s each on 16 vCPUs (AMD EPYC).", "rev-vdW-DF2 single point on a slab in our DFT code, with a search for lower electronic states, 4 runs (120 to 129 atoms): 62 to 749 s each on 16 vCPUs (AMD EPYC, Intel Xeon).", "a search for a fragment's poses with the learned potential PET-MAD (105 atoms): 680 s on 16 vCPUs (AMD EPYC).", "a search for a step's saddles with the learned potential PET-MAD, 2 runs (105 to 129 atoms): 1,143 to 1,812 s each on 16 vCPUs (AMD EPYC).", "a search for a fragment's poses among spectators with the learned potential PET-MAD (129 atoms): 581 s on 16 vCPUs (Intel Xeon).", "rev-vdW-DF2 search for a saddle and its ends in our DFT code, with the learned potential PET-MAD choosing the steps (129 atoms): 2,548 s on 16 vCPUs (Intel Xeon).", "r²SCAN+rVV10 single point on a slab in our DFT code, with a search for lower electronic states, 2 runs (120 to 129 atoms): 332 to 347 s each on 16 vCPUs (AMD EPYC, Intel Xeon).", "optB88-vdW single point on a slab in our DFT code, with a search for lower electronic states, 2 runs (120 to 129 atoms): 81 to 116 s each on 16 vCPUs (AMD EPYC, Intel Xeon).", "RPBE single point on a slab in our DFT code, with a search for lower electronic states, 2 runs (120 to 129 atoms): 95 to 164 s each on 16 vCPUs (AMD EPYC, Intel Xeon).", "rev-vdW-DF2 force constants of an adsorbate by finite differences in our DFT code, 2 runs (129 atoms): 534 to 737 s each on 16 vCPUs (AMD EPYC)."]}